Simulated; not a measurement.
{"formula": "La6BiSb3As2", "space_group": "C2/m", "property": "Bader charges", "method": {"name": "r²SCAN+rVV10, with Bader's analysis of the density", "program": "our DFT code", "known_error": "In our tests on over 100 crystals, our DFT code's and VASP's mean charges of an element differed by 0.01 e in the median, and by about 0.3 e at most, in perchlorates, where our DFT code's match a calculation with all the electrons."}, "notes": ["Sites are numbered by element in the order of the structure's list, and are given only where an element's atoms differ by 0.05 e or more.", "A Bader charge is not an oxidation state: in a salt it's usually smaller, and in an alloy it also counts how the atoms share the space.", "Our own script averages the atoms' charges, and gives any maximum of the density on a bond between two like atoms of a non-metal or metalloid to those atoms.", "Electrons between the atoms, as in an electride, count as an atom's unless the density has a maximum there.", "The values leave out spin–orbit coupling."], "structure": {"cell": {"a": 19.809, "b": 4.539, "c": 9.113, "beta": 103.31}, "sites": [["La", "4i", 0.1694, 0, 0.0952], ["La", "4i", 0.1704, 0, 0.5755], ["La", "4i", 0.4949, 0, 0.7438], ["Bi", "2a", 0, 0, 0], ["Sb", "2c", 0, 0, 0.5], ["Sb", "4i", 0.3354, 0, 0.1682], ["As", "4i", 0.3318, 0, 0.6643]], "relaxed_in": "r²SCAN+rVV10", "starting_structure": "a calculated one from the Alexandria database"}, "values": {"mean_charges_e": {"La": 1.62, "Bi": -1.5, "Sb": -1.59, "As": -1.71}, "charges_of_unlike_sites_e": {"La1": 1.62, "La2": 1.65, "La3": 1.58}, "mean_basin_volumes_Å3": {"La": 24.1, "Bi": 44.5, "Sb": 44.3, "As": 38.2}}, "ground_state": {"method": "r²SCAN+rVV10", "program": "our DFT code", "energy_above_hull_meV_per_atom": 23, "magnetic_order": "none"}, "notes_on_the_results": {"notes": ["The remaining notes are on the crystal's structure and ground state.", "Spin–orbit coupling takes the ground state's density of states at the Fermi level from 0.07 to 0.10 per eV per atom."]}, "run_times": {"this_property": ["Our DFT code, r²SCAN+rVV10 single point with Bader charges (12 atoms, 240 k-points): 29 s on 16 vCPUs (AMD EPYC)."]}}